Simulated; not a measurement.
{"formula": "TiTe", "space_group": "I4_1md", "property": "orbital make-up of the electronic states", "method": {"name": "r²SCAN, with Löwdin's projections of the states", "program": "our DFT code", "known_error": "In our tests on 61 crystals, our DFT code and VASP agreed within 0.05 eV on a centre and 1 point on a share nine times in ten, but another choice of orbitals often changes a share by 10 to 60% of itself, and typically moves a centre by 0.1 eV, or by 0.3 for an early metal's d and 0.7 for a metal's p."}, "notes": ["Our DFT code projects the states on free atoms' orbitals, made orthogonal by Löwdin's method, and our own script averages over energy, so counts and shares are approximate.", "A shell's centre is the mean energy of the middle 80% of its filled states, over all its element's atoms, and its marks are the means around their 10% and 90% points. Its count includes its share of the bonds, so a formally empty shell has one too.", "Energies are from the Fermi level, and states are counted down to −17 eV. A shell may have gaps between its marks, so its centre is a mean and needn't be a level. Weight in a distant band can pull a mark far out, and the centre too.", "Densities of states are of both spins, and are converged to about 5%, except beside narrow peaks and in dips. Those at the Fermi level are averaged over about 0.1 eV, so beside a steep edge they take in its tail.", "The rest of the states lies in shells that aren't named, such as most elements' outer s, or in no orbital, as between the atoms. Most metals' empty p shells aren't projected on, so their neighbours' counts and shares take in part of that weight.", "These states are calculated without spin–orbit coupling, which would split Te 5p."], "caution": "The crystal's structure or ground state is in some doubt; see the notes after the results.", "values": {"filled_shells": {"Ti 3d": {"electrons_per_atom": 3.1, "centre_eV": -1.98, "lower_mark_eV": -5.9, "upper_mark_eV": -0.5}, "Te 5s": {"electrons_per_atom": 1.7, "centre_eV": -12.68, "lower_mark_eV": -13.6, "upper_mark_eV": -10.6}, "Te 5p": {"electrons_per_atom": 4.4, "centre_eV": -4.45, "lower_mark_eV": -6.4, "upper_mark_eV": -2.6}}, "states_at_the_fermi_level_per_eV_per_atom": 0.16, "mean_states_per_eV_per_atom_in_ranges_from_the_fermi_level": {"−1.5 to 0 eV": 0.66, "−0.3 to 0 eV": 0.16, "0 to 0.3 eV": 0.72, "0 to 1.5 eV": 1.39}, "shares_at_the_fermi_level_percent": {"Ti 3d": 94, "Te 5p": 2, "the rest": 3}, "states_at_the_fermi_level_per_eV_per_atom_of_its_element": {"Ti 3d": 0.29, "Te 5s": 0.001, "Te 5p": 0.007}}, "structure": {"cell": {"a": 3.655, "c": 12.702}, "sites": [["Ti", "4a", 0, 0, 0], ["Te", "4a", 0, 0, 0.4161]], "relaxed_in": "r²SCAN", "starting_structure": "a calculated one from the Alexandria database"}, "ground_state": {"method": "r²SCAN", "program": "our DFT code", "energy_above_hull_meV_per_atom": 114, "magnetic_order": "none"}, "notes_on_the_results": {"notes": ["Within 1.5 eV of the Fermi level the density of states, per eV and atom and averaged over about 0.1 eV, is highest (2.43) at +1.40 eV. Within 1.5 eV of the Fermi level it is lowest (0.051) at the lower end of that range.", "The remaining notes are on the crystal's structure and ground state.", "Another structure of this formula, one built by analogy with a form of ZrTe, in space group Pnma, lies 72 meV per atom below the crystal.", "The ground state's bands, in r²SCAN, touch or overlap only slightly, and that functional can close a real gap."]}, "run_times": {"this_property": ["Our DFT code, r²SCAN single point with density of states (4 atoms, 10×10×10 k-mesh, 19×19×19 k-mesh for the density of states): 42 s on 4 vCPUs (AMD EPYC)."]}}